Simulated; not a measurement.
{"formula": "V3Au", "space_group": "Cmmm", "property": "orbital make-up of the electronic states", "method": {"name": "r²SCAN, with Löwdin's projections of the states", "program": "our DFT code", "known_error": "In our tests on 61 crystals, our DFT code and VASP agreed within 0.05 eV on a centre and 1 point on a share nine times in ten, but another choice of orbitals often changes a share by 10 to 60% of itself, and typically moves a centre by 0.1 eV, or by 0.3 for an early metal's d and 0.7 for a metal's p."}, "notes": ["Our DFT code projects the states on free atoms' orbitals, made orthogonal by Löwdin's method, and our own script averages over energy, so counts and shares are approximate.", "A shell's centre is the mean energy of the middle 80% of its filled states, over all its element's atoms, and its marks are the means around their 10% and 90% points. Its count includes its share of the bonds, so a formally empty shell has one too.", "Energies are from the Fermi level, and states are counted down to −12 eV, or −17 for V 3d. A shell may have gaps between its marks, so its centre is a mean and needn't be a level. Weight in a distant band can pull a mark far out, and the centre too.", "Densities of states are of both spins, and are converged to about 5%, except beside narrow peaks and in dips. Those at the Fermi level are averaged over about 0.1 eV, so beside a steep edge they take in its tail.", "The rest of the states lies in shells that aren't named, such as most elements' outer s, or in no orbital, as between the atoms. Most metals' empty p shells aren't projected on, so their neighbours' counts and shares take in part of that weight.", "These states are calculated without spin–orbit coupling, which would split Au 5d.", "The remaining notes are on the crystal's structure and ground state.", "r²SCAN can give a metal moments that are too large, or that the real one lacks, and can choose the wrong order."], "caution": "The crystal's structure or ground state is in some doubt; see the notes after the results.", "structure": {"cell": {"a": 3.197, "b": 4.293, "c": 8.499}, "sites": [["V", "2a", 0, 0, 0], ["V", "4l", 0, 0.5, 0.234], ["Au", "2d", 0, 0, 0.5]], "relaxed_in": "r²SCAN", "starting_structure": "a guess, made by putting other elements into another crystal's structure, and relaxing or resizing it with learned potentials"}, "values": {"filled_shells": {"V 3d": {"electrons_per_atom": 3.9, "centre_eV": -1.56, "lower_mark_eV": -3.3, "upper_mark_eV": -0.4}, "Au 5d": {"electrons_per_atom": 9.6, "centre_eV": -5.37, "lower_mark_eV": -7.1, "upper_mark_eV": -3.1}}, "states_at_the_fermi_level_per_eV_per_atom": 0.67, "mean_states_per_eV_per_atom_in_ranges_from_the_fermi_level": {"−1.5 to 0 eV": 1.22, "−0.3 to 0 eV": 0.8, "0 to 0.3 eV": 0.95, "0 to 1.5 eV": 0.93}, "shares_at_the_fermi_level_percent": {"V 3d": 83, "Au 5d": 4, "the rest": 14}, "states_at_the_fermi_level_per_eV_per_atom_of_its_element": {"V 3d": 0.74, "Au 5d": 0.11}}, "ground_state": {"method": "r²SCAN", "program": "our DFT code", "energy_above_hull_meV_per_atom": 108, "magnetic_order": "antiferromagnetic"}, "notes_on_the_results": {"notes": ["Within 1.5 eV of the Fermi level the density of states, per eV and atom and averaged over about 0.1 eV, is highest (1.58) at −1.20 eV. It stays above half of that from −2.73 to −0.12 eV, which reaches beyond those 1.5 eV. Within 1.5 eV of the Fermi level it is lowest (0.67) at the Fermi level.", "The remaining notes are on the crystal's structure and ground state.", "The crystal lies 108 meV per atom above another structure of this formula, one from the Materials Project in space group Pm-3n.", "In its magnetic order, a distortion strains the crystal by up to 0.5%, which is averaged out in the structure that is given."]}, "run_times": {"this_property": ["Our DFT code, r²SCAN single point with density of states (8 atoms, 455 k-points, 2,600-point k-mesh for the density of states, spin-polarised): 74 s on 16 vCPUs (Intel Xeon)."]}}